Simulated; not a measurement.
{"subject": "Segregation of Sb in place of Si to the coincidence interface of Si-terminated NiSi2(111) with Si-terminated 3C-SiC(111)", "series": ["Guests in place of Si at the coincidence interface of Si-terminated NiSi2(111) with Si-terminated 3C-SiC(111), in which the guest changes", "Sb in place of Si at the interfaces of NiSi2 (fluorite), in which the other material or the faces that meet changes"], "method": "Plane-wave PAW r²SCAN, at a cutoff of 480 eV, with no spin–orbit coupling, zero-point energy or entropy. The periodic cell has 212 sites and one guest for every 1.13 nm² of the interface, 11.4 Å from its images. Its size is fixed, and its second interface, whose atoms are held, is 12.8 Å away across the NiSi2. The learned potential PET-MAD proposed forms at the interface from 59 starts. r²SCAN relaxed 8 of those forms, mostly the likeliest to be lowest. The perfect crystal, in a cell of 96 sites, was searched likewise. Throughout, the perfect crystal included, the guest replaces one Si atom. It may prefer another sort of site, which isn't compared here. A guest beside a vacancy wasn't tried, and a large one may lie lower there. Nor was it tried on the sites of the SiC or inside that, where it may lie lower. Relaxations ran to 0.015 eV/Å, looser than the program's default, on 4 k-points with a Gaussian smearing of 0.25 eV. Each energy is a single point on 24 k-points, at a smearing of 0.15 eV, with a search for lower electronic states, extrapolated to no smearing. In those the program solves a few k-points and interpolates to the rest, which isn't its default, and the search's trials take a coarser mesh. The other cells' meshes are about as dense. The other methods are such single points on r²SCAN's lowest structures, scaled to their own volume of NiSi2: PBEsol (390 eV, lengths × 1.0007) and RPBE (390 eV, lengths × 1.0174). Neighbours are an element's atoms up to 1.25 times as far as its nearest. A segregation energy is a form's energy less that of the guest's lowest form in the perfect crystal, so a negative one means that the interface binds it. Whether the guest would dissolve or precipitate isn't tested.", "known_errors": "In our tests on 6 cases at interfaces, twice the area moved the lowest segregation energy by 0.04 eV on average (8% of the mean size, and at most 0.11 eV), and the change in the work of separation by 0.07 eV on average (8% of the mean size, and at most 0.18 eV). Harder searches on other potentials found a form over 0.05 eV lower, in the bulk or at the interface, in none of 20 random cases, and on the faces in 4 of 20. None of those tests had a compound wire or SiO2. ", "lab_check": "Too few measurements could be compared to pass or fail our segregation energies at interfaces. Against the only one, a loosely measured enthalpy at Al's interface with Al₂O₃, r²SCAN bound the guest too weakly, by 57% of the measured size.", "clean_interface": {"method": "r²SCAN", "surface_cells_of_wire_and_partner": [9, 13], "angle_between_their_shortest_lattice_vectors_deg": 13.9, "wire_strain_percent": 0, "partner_principal_strains_percent": [2.9, 2.9], "wire_thickness_A": 12.8, "partner_thickness_A": 10.1, "wire_atoms_in_a_full_layer": 27, "wire_atoms_added_at_the_interface": 0, "wires_outer_layers": [{"atoms": 27, "spacing_from_the_partners_first_layer_A": 2.88}], "pairs_across_the_interface": {"Ni-C": {"shortest_A": 3.58}, "Ni-Si": {"shortest_A": 2.62, "within_2.82_A": {"pairs_per_nm2": 2.7, "mean_A": 2.62}}, "Si-C": {"shortest_A": 3.05}, "Si-Si": {"shortest_A": 2.33, "within_2.66_A": {"pairs_per_nm2": 8.8, "mean_A": 2.41}}}, "a_layer_of_the_wire": "It has 3 planes, over which its values are means. The outermost plane is 2.20 Å from the partner's first layer.", "work_of_separation_J_m2": 2.63, "work_of_adhesion_against_a_perfect_face_J_m2": 2.63, "work_of_parting_one_layer_within_the_wire_J_m2": 2.3, "found_by": "learned potentials' searches over translations and the number of the wire's formula units, with the lowest forms relaxed in r²SCAN. The orientation and termination were chosen, and the interface was kept sharp."}, "in_the_perfect_crystal": [{"form": "in place of Si", "r²SCAN": {"site_without_the_guest": {"neighbours": "4 Ni at a mean 2.33 Å and 6 Si at a mean 2.69 Å", "Voronoi_volume_A3": 14.0}, "guest_to_neighbours_A": {"Ni": [2.46, 2.46, 2.46, 2.46], "Si": [2.79, 2.79, 2.79, 2.79, 2.79, 2.79]}, "guest_Voronoi_volume_A3": 16.0, "largest_move_of_the_host_A": 0.13, "guest_Bader_charge_e": 0.29, "guest_Hirshfeld_moment_muB": 0.0}, "PBEsol": {"guest_Hirshfeld_moment_muB": 0.0}, "RPBE": {"guest_Hirshfeld_moment_muB": 0.0}}], "at_the_interface": [{"form": "in place of Si, 1.2 Å from the plane (the roomiest site)", "such_places_per_nm2": 2.65, "r²SCAN": {"site_without_the_guest": {"neighbours": "3 Ni at a mean 2.34 Å and 4 Si at a mean 2.56 Å", "Voronoi_volume_A3": 15.6}, "guest_to_neighbours_A": {"Ni": [2.43, 2.46, 2.48], "Si": [2.47, 2.71, 2.77, 2.91], "C": [3.27, 3.31, 3.66]}, "guest_Voronoi_volume_A3": 17.8, "largest_move_of_the_host_A": 0.22, "guest_Bader_charge_e": -0.06, "guest_Hirshfeld_moment_muB": 0.0, "segregation_energy_eV": -0.93}, "PBEsol": {"guest_Hirshfeld_moment_muB": 0.0}, "RPBE": {"guest_Hirshfeld_moment_muB": 0.0}}, {"form": "in place of Si, 1.0 Å from the plane", "such_places_per_nm2": 2.65, "r²SCAN": {"site_without_the_guest": {"neighbours": "3 Ni at a mean 2.30 Å, 6 Si at a mean 2.71 Å and 3 C at a mean 3.29 Å", "Voronoi_volume_A3": 14.3}, "guest_to_neighbours_A": {"Ni": [2.43, 2.45, 2.55], "Si": [2.62, 2.71, 2.82, 2.84, 2.88], "C": [2.99, 3.41, 3.53]}, "guest_Voronoi_volume_A3": 16.9, "largest_move_of_the_host_A": 0.48, "guest_Bader_charge_e": 0.07, "guest_Hirshfeld_moment_muB": 0.0, "segregation_energy_eV": -0.8}}, {"form": "in place of Si, 1.1 Å from the plane", "such_places_per_nm2": 2.65, "r²SCAN": {"site_without_the_guest": {"neighbours": "3 Ni at a mean 2.36 Å, 4 Si at a mean 2.49 Å and 3 C at a mean 3.50 Å", "Voronoi_volume_A3": 14.9}, "guest_to_neighbours_A": {"Ni": [2.38, 2.53, 2.54], "Si": [2.52, 2.57, 2.58, 2.83], "C": [2.99, 3.68, 3.72]}, "guest_Voronoi_volume_A3": 16.9, "largest_move_of_the_host_A": 0.2, "guest_Bader_charge_e": 0.0, "guest_Hirshfeld_moment_muB": 0.0, "segregation_energy_eV": -0.48}}, {"form": "in place of Si, 2.4 Å from the plane", "such_places_per_nm2": 0.88, "r²SCAN": {"site_without_the_guest": {"neighbours": "4 Ni at a mean 2.33 Å and 6 Si at a mean 2.70 Å", "Voronoi_volume_A3": 14.0}, "guest_to_neighbours_A": {"Ni": [2.44, 2.44, 2.44, 2.48], "Si": [2.81, 2.81, 2.81, 2.82, 2.82, 2.82]}, "guest_Voronoi_volume_A3": 16.0, "largest_move_of_the_host_A": 0.15, "guest_Bader_charge_e": 0.28, "guest_Hirshfeld_moment_muB": 0.0, "segregation_energy_eV": -0.28}}, {"form": "in place of Si, 2.5 Å from the plane", "such_places_per_nm2": 2.65, "r²SCAN": {"site_without_the_guest": {"Voronoi_volume_A3": 13.7}, "guest_to_neighbours_A": {"Ni": [2.4, 2.44, 2.5, 2.57], "Si": [2.61, 2.72, 2.86, 2.87, 2.9, 2.91]}, "guest_Voronoi_volume_A3": 15.9, "largest_move_of_the_host_A": 0.54, "guest_Bader_charge_e": 0.24, "guest_Hirshfeld_moment_muB": 0.0, "segregation_energy_eV": -0.19}}, {"form": "in place of Si, 2.6 Å from the plane", "such_places_per_nm2": 2.65, "r²SCAN": {"site_without_the_guest": {"neighbours": "4 Ni at a mean 2.33 Å and 6 Si at a mean 2.68 Å", "Voronoi_volume_A3": 13.7}, "guest_to_neighbours_A": {"Ni": [2.42, 2.44, 2.48, 2.55], "Si": [2.57, 2.71, 2.75, 2.85, 2.91, 2.96]}, "guest_Voronoi_volume_A3": 15.8, "largest_move_of_the_host_A": 0.54, "guest_Bader_charge_e": 0.21, "guest_Hirshfeld_moment_muB": 0.0, "segregation_energy_eV": 0.0}}, {"form": "in place of Si, 2.7 Å from the plane (the tightest site)", "such_places_per_nm2": 0.88, "r²SCAN": {"site_without_the_guest": {"Voronoi_volume_A3": 13.2}, "guest_to_neighbours_A": {"Ni": [2.36, 2.36, 2.36, 2.44], "Si": [2.72, 2.73, 2.73, 2.77, 2.77, 2.77]}, "guest_Voronoi_volume_A3": 14.8, "largest_move_of_the_host_A": 0.12, "guest_Bader_charge_e": 0.39, "guest_Hirshfeld_moment_muB": 0.0, "segregation_energy_eV": 0.47}}], "lowest_form": {"segregation_energy_eV": {"r²SCAN": -0.93, "PBEsol": -0.86, "RPBE": -0.75}, "agreement": "The methods agree on the sign. In r²SCAN, PBEsol and RPBE the interface binds the guest. They span 0.18 eV, or 19% of the largest."}, "cohesion": {"method": "The cell is parted between its two materials by 13 Å of vacuum, with a dipole correction, and relaxed. The change in the work of separation is the guest's energy on the faces less that in its lowest form at the interface (Rice and Wang's measure), so a positive one strengthens it and a negative one embrittles it. This is ideal brittle parting, with no plasticity, and it matters only as far as the guest gathers there. r²SCAN relaxed 4 of the potential's forms on the faces. The two materials stay joined at the cell's second interface.", "lab_check": "This sort missed its lab check, of the sign of a guest's effect on adhesion. With the guest in the lowest form that counted on either face, r²SCAN (in some cases r²SCAN+rVV10) had the right sign in 12 of 13 cases where it lowers a measured adhesion, and in 6 of 11 where it raises one (3 of 11 before we found values on oxides' faces unsound, and stopped counting them). With the guest kept on the wire's face those were 9 of 13 and 9 of 11. Most of the measurements are loose, and a bare face can be far more reactive than a real one.", "doubts": ["Some of these results are doubtful; see the notes after them."], "with_the_guest_on_the_face_of_the_wire": {"form": "in place of Si, 0.6 Å beyond the outermost plane of the face of NiSi2", "r²SCAN": {"site_without_the_guest": {"neighbours": "3 Ni at a mean 2.30 Å and 3 Si at a mean 2.61 Å"}, "guest_off_that_site_A": 0.61, "guest_to_neighbours_A": {"Ni": [2.58, 2.58, 2.59], "Si": [2.96, 2.96, 2.97]}, "largest_move_of_the_host_A": 0.04, "guest_Bader_charge_e": 0.29, "guest_Hirshfeld_moment_muB": 0.0, "change_in_work_function_eV": -0.07, "segregation_energy_eV": -2.58}, "PBEsol": {"guest_Hirshfeld_moment_muB": 0.0}, "RPBE": {"guest_Hirshfeld_moment_muB": 0.0}, "change_in_work_of_separation_eV_per_guest": {"r²SCAN": -1.65, "PBEsol": -1.41, "RPBE": -1.38}}, "with_the_guest_on_the_face_of_the_other_material": {"form": "2.1 Å beyond the outermost plane of the face of SiC, with one Si site left empty on the other face", "r²SCAN": {"site_without_the_guest": {"neighbours": "3 Ni at a mean 2.30 Å and 3 Si at a mean 2.61 Å"}, "guest_to_neighbours_A": {"Si": [2.71, 2.71, 2.72], "C": [2.97]}, "largest_move_of_the_host_A": 0.26, "guest_Bader_charge_e": -0.02, "guest_Hirshfeld_moment_muB": 0.04, "change_in_work_function_eV": -0.09, "segregation_energy_eV": -3.58}, "PBEsol": {"guest_Hirshfeld_moment_muB": 0.06}, "RPBE": {"guest_Hirshfeld_moment_muB": 0.05}}, "notes_on_the_results": {"doubts": ["In r²SCAN, PBEsol and RPBE, on the faces, the cell without the guest is magnetic, and the guest can change its moments.", "The clean NiSi2 parts more easily within itself, so this isn't where the joint would break, and its own atoms may also gain by staying on the other face."]}}, "structure": {"about": "The lowest form at the interface, relaxed in r²SCAN, in Å, from the guest outwards. The interface is normal to z.", "cell": [[11.424, 0.0, 0.0], [-5.712, 9.894, 0.0], [0.0, 0.0, 22.908]], "atoms": "Sb 0.00 0.00 0.00; Ni -1.93 1.00 -1.08; Ni 1.90 1.12 -1.09; Si 0.38 0.30 2.42; Ni -0.25 -2.41 -0.52; Si 1.88 -1.15 -1.58; Si -0.05 2.16 -1.73; Si -2.08 -1.32 -1.56; C -1.40 0.86 2.83; C 0.83 -1.49 2.84; Si -0.48 -2.70 2.06; Si -2.77 -0.38 2.22; Si -3.58 -0.15 -0.06; Si 1.75 3.19 -0.11; Si -1.89 3.12 -0.11; Si 1.84 -3.15 0.07; C 1.73 1.55 2.83; Si 3.69 0.19 -0.06; Si -0.07 -2.31 -2.94; Si -1.80 2.66 2.21; Si 1.86 1.04 -3.28; Si -1.91 1.00 -3.27; Si 2.57 -2.09 2.20; Si -2.17 -3.53 0.09; C -2.21 -2.14 2.80; Si 1.32 3.34 2.21; Si 3.47 0.96 2.21; Ni 3.70 -2.15 -0.76; Ni -0.11 4.27 -1.02; Ni 1.79 -1.20 -3.88; Ni -1.93 -1.23 -3.87; Ni -0.04 2.12 -4.05; Si -3.79 2.20 -1.48; Si 3.90 2.11 -1.52; Ni -3.97 -2.43 -0.77; Si -0.05 -4.52 -1.37; Si -0.06 -0.09 -4.73; C -0.43 3.89 2.79; C 3.88 -0.80 2.84; Si -1.39 0.85 4.74; Si 0.84 -1.49 4.73; C -0.04 -4.51 2.67; Si 1.73 1.57 4.74; C -4.50 0.14 2.84; Si -3.44 -3.46 2.21; Si -0.06 4.29 -3.23; Si 3.83 -2.21 -3.08; C -0.91 -0.94 5.33; C -3.57 3.12 2.79; Si -3.95 -2.29 -3.08; Si -2.21 -2.18 4.69; C 3.09 -3.81 2.79; C -0.04 2.10 5.32; Ni -5.59 1.01 -0.74; C 2.15 -0.22 5.33; Si -4.96 1.92 2.20; Si 5.67 -1.18 -0.06; Ni 3.80 2.14 -3.85; Ni -3.81 2.18 -3.84; Ni -0.04 -4.50 -3.72; Ni -3.80 4.47 -0.50; Si 3.72 -4.39 -1.50; Si 1.86 -3.37 -4.53; Si 3.75 -0.08 -4.66; Si -1.96 -3.41 -4.53; Si 1.88 3.20 -4.71; C 2.62 4.63 2.80; Si -3.83 -0.08 -4.65; Si -1.94 3.23 -4.71; Si -0.46 3.88 4.70; Si 3.89 -0.74 4.71; Si 5.67 -1.21 2.27; C -3.14 1.36 5.33; C 1.29 -3.27 5.29; Si -5.57 3.13 0.09; Si -0.04 -4.51 4.62; Si -4.46 0.10 4.71; Si -3.84 4.34 -2.93; Si -5.70 0.93 -3.05; Si 5.47 -3.59 -0.06; Si 1.85 -1.16 -6.20; Si -3.96 4.86 2.04; Si -1.92 -1.21 -6.19; Si -0.04 2.10 -6.32; Si -3.57 3.12 4.69; Si 3.06 -3.78 4.68; C 3.03 2.86 5.33; C -3.97 -1.68 5.28; Si 4.90 -4.20 2.20; C -1.78 -3.97 5.28; Ni 3.73 -4.48 -3.84; Ni -0.02 -0.06 -7.06; Ni 5.67 -1.18 -4.07; Si 2.62 4.64 4.70; C -2.23 4.36 5.31; C 4.37 -2.52 5.27; Si -0.92 -0.94 7.22; C 5.19 0.58 5.28; C 6.21 -2.96 2.83; Si -0.04 2.10 7.22; Si 2.16 -0.22 7.22; Si -0.04 -4.50 -6.06; Si 3.76 2.13 -6.19; Si -3.81 2.09 -6.18; C -6.72 2.33 2.80; Ni 1.85 -3.37 -6.82; C 0.40 0.31 7.83; Ni -1.97 -3.42 -6.82; Si -0.08 -2.32 -7.56; Ni 3.72 -0.02 -7.01; Ni -3.76 -0.09 -7.01; Ni 1.82 3.20 -7.05; Ni -1.92 3.16 -7.05; Si -5.73 3.20 -4.53; Si -3.14 1.35 7.22; Si 1.29 -3.27 7.20; Si 5.67 -3.41 -4.65; Si 1.87 1.03 -7.96; Si -1.93 0.98 -7.96; C -2.67 -0.40 7.81; C -0.45 -2.72 7.83; Si 6.16 -2.98 4.71; Si 3.03 2.85 7.22; C -5.34 3.62 5.28; Si -3.97 -1.68 7.15; Si -1.78 -3.97 7.20; C -1.80 2.60 7.82; Si -7.10 4.10 2.05; C 2.63 -2.01 7.79; Si -6.67 2.35 4.68; Si 3.74 -4.51 -6.18; Si 5.67 -1.19 -6.33; C 3.44 1.07 7.81; C 1.28 3.36 7.82; Ni -7.56 4.18 -0.52; Si -2.23 4.37 7.21; Si 4.37 -2.51 7.15; Si 3.74 -2.26 -7.69; Si 5.19 0.57 7.15; Si -3.86 -2.34 -7.69; Si 7.58 -4.60 -1.48; Si -0.07 4.30 -7.96; C -3.53 -3.44 7.79; Si -7.63 4.28 -2.94; Si -0.01 -0.09 -9.39; C -4.93 1.84 7.79; Ni -5.72 3.19 -6.82; Si -3.85 4.34 -7.56; C 5.67 -1.21 7.63; Ni 5.63 -3.48 -7.00; Si -5.71 1.01 -7.69; Ni 7.61 -4.55 -3.83; Si -5.34 3.62 7.20; C 6.58 -4.75 5.32; Si 0.42 0.30 9.71; Si 1.78 -3.30 -9.19; Ni -0.17 -2.34 -9.75; C -4.00 4.85 7.83; Si -1.99 -3.52 -9.19; Si 1.84 3.21 -9.39; Si -2.71 -0.38 9.72; Si -1.95 3.16 -9.39; Si -0.41 -2.69 9.75; C 4.82 -4.27 7.81; Si -3.75 -0.27 -9.47; Si -1.82 2.59 9.71; Si 3.86 0.06 -9.47; Si 2.72 -2.01 9.69; Si 3.44 1.02 9.72; Si 1.28 3.39 9.71; C 0.99 -1.45 10.30; C -1.32 0.87 10.37; Ni -1.86 0.89 -10.37; Ni 1.92 1.13 -10.37; C 1.66 1.59 10.37; C -2.17 -2.11 10.29; Si 7.54 -4.52 -6.18; Ni 3.61 -2.11 -9.91; Si 6.58 -4.74 7.21; Si -3.57 -3.35 9.69; Ni -3.93 -2.53 -9.91; Si 1.58 -1.27 -10.79; C 4.03 -0.73 10.19; Si -4.98 1.76 9.69; C -0.45 3.82 10.37; Si 5.67 -1.20 9.45; Si -2.04 -1.59 -10.78; C -4.52 -0.01 10.19; Si -0.04 2.09 -11.00; Ni -0.18 4.27 -10.37; Si -5.63 3.21 -9.19; C -0.04 -4.50 10.33; C -3.62 2.97 10.30; C -7.09 4.14 7.83; Ni -3.82 4.43 -9.75; Ni -5.51 1.04 -9.91; C 3.10 -3.85 10.29; Si 5.48 -3.40 -9.47; Si -7.62 4.28 -7.56; Si -4.00 4.81 9.75; Si -0.04 -4.50 -10.68; C 2.51 4.76 10.30; Si 4.87 -4.25 9.72; Si -3.77 2.37 -10.79; Si 4.16 2.20 -10.78; Si 3.48 -4.22 -10.78; C 6.09 -2.86 10.19; Si 5.67 -1.20 -11.05; C -6.76 2.35 10.29; Si -7.13 4.17 9.75; Ni -7.56 4.20 -9.75; Si 7.78 -4.71 -10.79"}, "run_times": ["relaxations with the learned potential PET-MAD, which propose the guest's sites, 3 runs (96 to 212 atoms): 75 to 481 s each on 16 vCPUs (AMD EPYC, Intel Xeon).", "r²SCAN relaxation, 16 runs (96 to 212 atoms): 52 to 571 s each on 8 vCPUs (AMD EPYC, AMD EPYC 9755, Intel Xeon 6975P-C).", "r²SCAN single point, with a search for lower electronic states, in the DFT code, 2 runs (96 atoms): 416 to 427 s each on 8 vCPUs (AMD EPYC).", "PBEsol stresses of the perfect crystal, for its lattice, in the DFT code (3 atoms): 6 s on 16 vCPUs (AMD EPYC).", "PBEsol single point, with a search for lower electronic states, in the DFT code, 2 runs (96 atoms): 225 to 244 s each on 8 vCPUs (AMD EPYC 9755, Intel Xeon).", "RPBE stresses of the perfect crystal, for its lattice, in the DFT code (3 atoms): 6 s on 16 vCPUs (AMD EPYC).", "RPBE single point, with a search for lower electronic states, in the DFT code, 2 runs (96 atoms): 193 to 258 s each on 8 vCPUs (AMD EPYC, AMD EPYC 9755).", "r²SCAN single point, with a search for lower electronic states, in the DFT code, 8 runs (212 atoms): 587 to 1,615 s each on 16 vCPUs (AMD EPYC, Intel Xeon).", "PBEsol single point, with a search for lower electronic states, in the DFT code, 2 runs (212 atoms): 366 to 421 s each on 16 vCPUs (AMD EPYC, Intel Xeon 6975P-C).", "RPBE single point, with a search for lower electronic states, in the DFT code, 2 runs (212 atoms): 365 to 443 s each on 16 vCPUs (Intel Xeon, Intel Xeon 6975P-C).", "r²SCAN relaxation (212 atoms): 623 s on 16 vCPUs (AMD EPYC).", "r²SCAN relaxation, 8 runs (212 atoms): 18 to 32 s each on one H100.", "r²SCAN single point, with a search for lower electronic states, in the DFT code (212 atoms): 2,021 s on 32 vCPUs (AMD EPYC).", "r²SCAN relaxation (212 atoms): 23 s on one H200.", "r²SCAN single point, with a search for lower electronic states, in the DFT code (212 atoms): 43 s on one H200.", "r²SCAN single point, with a search for lower electronic states, in the DFT code, 6 runs (212 atoms): 39 to 87 s each on one H100.", "PBEsol single point, with a search for lower electronic states, in the DFT code, 3 runs (212 atoms): 27 to 67 s each on one H100.", "PBEsol single point, with a search for lower electronic states, in the DFT code (212 atoms): 25 s on one H200.", "RPBE single point, with a search for lower electronic states, in the DFT code, 3 runs (212 atoms): 29 to 70 s each on one H100.", "RPBE single point, with a search for lower electronic states, in the DFT code (212 atoms): 26 s on one H200."]}